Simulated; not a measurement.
{"material": "amorphous SiO₂/largely crystalline HfO₂ with an oxide layer of V, at 10.9×10¹⁴ cations/cm²", "family": "thinner and thicker dipole layers between amorphous silica and largely crystalline hafnia", "design": {"dopant": "V", "codopant": null, "share": 50, "cations": 12}, "added_cations_1e14_per_cm2": {"V": 10.88}, "method": "Learned potentials made this structure. NEP89 quenched the two films, and PET-MAD relaxed them, and then, with every mass set to 25 u, melted the middle of the stack at 5000 K, held it at 3200 K for 4.5 ps, cooled it to 1400 K in 9 ps and then to 100 K, and relaxed it. r²SCAN at 500 eV (PAW, Γ point, dipole correction) then relaxed it for up to 12 steps, towards 0.12 eV/Å. Atoms tagged 0 stayed where the potentials put them, and those tagged 2 moved as one body. The undoped stacks' and crystalline oxides' values were calculated beforehand in the DFT code, with the same PAW files. A threshold shift is the vacuum step of a blank, which is the same stack with a layer of HfO₂, less this stack's. Each film's order is measured by the strongest Bragg peak of its outermost 12 cations, which is 1 in a perfect crystal. With only that many atoms, even a glass has a sizeable peak by chance. They are mostly atoms that are held during the melt, so either film can be less ordered nearer the layer. A cell counts only if a chain of bonds to oxygen joins the silica to the hafnia. By our own rule, a bond is within 1.25 times the sum of two covalent radii, or 3.1 Å for Ag, Cd, Hg, Tl, Pb, Bi and Po. This test wasn't applied to the blank's cells, or to those of the check against measurements. The blank's layer has as many cations as this one. What HSE06 adds to the blank is taken from a blank with eight.", "check_against_measurements": "At this dose the method failed its check. With La, Al and Y, mean shifts from the blank were 0.37 V off, where predicting no shift gives 0.29, though the three came out in the measured order. From the stack with no layer, which wasn't the check's zero, they were 0.20 V off. The measured values were interpolated or scaled from other doses, and the other elements and quantities are unchecked at this one. No measured shift was compared for V.", "limits": "There is no silicon channel, gate metal or fixed charge, and the layer was put at the interface by hand. The potentials have no explicit long-range electrostatics. PET-MAD's energies favour large dipoles more than r²SCAN's do, so it probably exaggerates differences between layers. The slab's free faces can set its gap. The melt's height is fixed by an assumed volume for each oxide, which the added thickness mostly repeats.", "zero_of_the_shifts": "The blank only adds HfO₂ to HfO₂, which should shift nothing, yet its vacuum step lies 0.41 ± 0.05 V from that of the stack with no layer, for an unknown cause. So the zero of these shifts is unsure by about that much, and those from the blank were mostly more negative than the measured ones.", "threshold_shift_of_all_cells_V": {"mean": -0.652, "standard_error": 0.079, "cells": 111, "mean_from_the_stack_with_no_layer": -0.259}, "r2SCAN": {"vacuum_step_hafnia_less_silica_eV": -0.499, "slab_gap_eV": 0.877, "highest_filled_state_shares": {"O": 0.95, "Si": 0.0, "Hf": 0.05, "V": 0.01}, "lowest_empty_state_shares": {"O": 0.26, "Si": 0.02, "Hf": 0.0, "V": 0.72}, "threshold_shift_V": -1.109, "largest_force_left_eV_per_angstrom": 0.103, "dopants": {"V": {"effective_coordination_number": 3.94, "oxygen_bond_angstrom": 1.731, "share_of_its_oxygens_on_Si": 0.37, "share_of_its_oxygens_on_Hf": 0.35}}, "strongest_Bragg_peak_of_the_outermost": {"Hf": 1.0, "Si": 0.49}, "fewest_bonds_to_cut_to_part_the_films": 6, "Si_O_Si_bridges": 40, "oxygens_on_one_Si": 17, "O_O_bonds": 0}, "structure_from_the_learned_potentials": {"cell_angstrom": [10.5, 10.5, 32.0], "elements": "O Si O O O O Si O O O Si O O O Si O O Si O Si O Si O O O Si O Si Si O Si Si O O O O Si O O O O O Si O O O O O Si Si Si Si O O O O O O O O Si O O Si Si Si O O Si O Si O Hf O O O Hf Hf Hf O O O Hf Hf O O O Hf Hf O O Hf O O O O Hf O O Hf Hf Hf O O O O O O Hf O Hf O O O O O Hf O Hf Hf O Hf O Hf O O O O O O Hf O Hf O O O O O Hf Hf O O O O V O O V O O O O O O O O O O V V V O O O V O V O V O O O V O V O O O O O O O V V O O", "tags": "101011110110010110111010100010111101110000100001001010100100000101101100222222211122122112121111122112221122211121212121212121212211221212111211111111111111111111111111111111111111111111", "positions_angstrom": [[0.216, 3.883, 13.891], [9.276, 6.598, 8.942], [3.002, 0.771, 11.443], [2.996, 5.014, 5.225], [7.165, 1.396, 11.509], [7.405, 7.817, 11.917], [0.954, 6.757, 11.762], [0.477, 0.811, 13.03], [1.563, 6.036, 6.956], [8.524, 6.117, 10.286], [0.399, 2.539, 12.817], [9.256, 2.443, 7.509], [2.486, 1.594, 8.949], [10.22, 8.257, 16.898], [8.118, 1.306, 7.398], [6.561, 9.684, 10.285], [5.694, 4.56, 14.224], [5.619, 5.34, 8.496], [5.01, 1.26, 10.014], [3.496, 0.69, 9.904], [9.64, 9.079, 22.746], [3.418, 9.474, 7.479], [4.371, 3.059, 12.016], [8.483, 7.932, 8.423], [4.846, 10.406, 16.226], [4.455, 5.193, 5.928], [5.246, 6.572, 5.565], [1.819, 4.564, 6.292], [4.1, 1.188, 15.486], [4.248, 5.209, 7.585], [3.366, 1.872, 12.626], [1.189, 3.956, 10.272], [1.233, 6.424, 18.317], [0.762, 5.408, 10.915], [0.328, 7.123, 8.888], [4.894, 9.745, 19.024], [6.108, 8.528, 11.286], [2.809, 4.107, 10.236], [0.644, 3.569, 8.796], [4.739, 2.2, 7.642], [10.146, 8.079, 6.514], [4.772, 8.794, 6.903], [8.64, 6.813, 11.737], [6.522, 4.073, 7.976], [7.016, 1.912, 6.364], [3.622, 9.763, 9.081], [6.17, 6.789, 8.023], [4.999, 7.496, 10.563], [5.922, 2.996, 6.886], [5.887, 7.631, 6.65], [6.546, 0.816, 10.145], [8.675, 8.676, 6.998], [2.06, 2.612, 13.168], [8.685, 10.321, 7.046], [0.545, 2.853, 11.218], [0.257, 4.085, 6.189], [2.465, 3.141, 6.813], [2.28, 7.661, 11.305], [2.119, 8.528, 7.332], [7.323, 1.287, 8.813], [10.026, 3.853, 7.642], [3.101, 0.407, 6.746], [5.366, 3.873, 5.626], [5.458, 4.342, 18.122], [0.922, 7.451, 7.395], [7.884, 1.538, 12.954], [9.178, 2.466, 12.804], [9.201, 5.213, 8.043], [4.15, 4.379, 11.094], [5.287, 4.917, 10.05], [3.167, 1.871, 7.494], [7.318, 8.254, 6.16], [9.606, 2.416, 25.246], [8.251, 9.42, 26.706], [3.0, 5.916, 26.716], [8.251, 5.915, 26.708], [9.619, 5.915, 25.239], [6.949, 4.163, 26.345], [9.619, 9.417, 25.237], [4.084, 7.828, 17.144], [9.372, 2.536, 23.173], [4.479, 7.866, 21.323], [1.704, 7.665, 26.346], [6.956, 7.666, 26.337], [9.0, 5.888, 23.138], [8.192, 0.68, 24.756], [5.801, 2.418, 26.774], [0.236, 0.432, 19.541], [7.503, 4.203, 22.86], [2.943, 4.158, 24.765], [4.003, 5.064, 17.657], [1.696, 0.668, 26.353], [6.76, 8.641, 17.532], [1.448, 10.253, 21.088], [4.114, 5.579, 23.034], [6.89, 8.3, 20.484], [5.447, 9.59, 21.296], [0.548, 2.416, 26.775], [5.472, 4.164, 24.961], [2.861, 0.708, 22.666], [1.451, 5.814, 20.394], [4.366, 5.916, 25.243], [0.223, 4.163, 24.963], [5.811, 5.921, 26.766], [1.157, 7.484, 21.427], [0.988, 4.763, 22.107], [2.955, 7.668, 24.762], [5.47, 0.67, 24.961], [4.354, 2.417, 25.252], [1.717, 9.437, 23.41], [10.405, 3.065, 21.481], [3.952, 2.386, 23.189], [5.812, 9.414, 26.767], [8.808, 6.778, 20.513], [5.481, 7.668, 24.949], [8.786, 3.468, 18.235], [6.949, 0.669, 26.345], [8.396, 3.852, 21.124], [4.366, 9.418, 25.245], [8.051, 7.505, 22.364], [2.992, 2.419, 26.734], [4.842, 6.005, 21.206], [8.193, 4.157, 24.757], [8.365, 4.98, 19.48], [0.559, 5.92, 26.77], [9.378, 9.524, 19.322], [3.0, 9.419, 26.717], [3.161, 4.778, 20.778], [0.222, 0.67, 24.962], [2.941, 0.68, 24.767], [2.815, 3.994, 22.71], [0.772, 4.017, 17.161], [1.698, 4.163, 26.352], [8.243, 2.418, 26.725], [1.604, 10.014, 18.168], [0.233, 7.667, 24.953], [0.289, 8.694, 13.954], [8.206, 7.668, 24.752], [8.005, 0.924, 22.551], [8.157, 8.125, 19.011], [7.086, 9.55, 22.595], [0.558, 9.413, 26.769], [0.88, 2.387, 19.767], [4.05, 1.073, 20.893], [3.891, 7.428, 11.948], [6.417, 4.295, 16.855], [0.034, 1.412, 17.693], [1.382, 0.079, 16.591], [9.861, 6.076, 15.454], [9.463, 1.163, 21.048], [4.895, 2.532, 15.827], [10.44, 4.608, 19.748], [10.07, 7.601, 11.654], [3.979, 5.703, 12.12], [5.204, 2.848, 18.793], [8.235, 4.0, 15.079], [6.194, 5.28, 19.298], [1.865, 6.742, 16.026], [0.797, 8.991, 22.153], [5.162, 9.222, 17.497], [10.414, 6.69, 17.012], [8.935, 6.382, 18.003], [1.553, 2.288, 22.413], [6.619, 1.027, 20.76], [6.309, 3.467, 15.167], [3.256, 7.8, 13.846], [5.34, 2.161, 20.441], [1.974, 9.315, 15.661], [9.383, 4.855, 14.292], [1.192, 6.452, 13.349], [5.033, 8.779, 12.502], [3.3, 6.803, 19.392], [3.084, 6.542, 17.774], [8.418, 0.022, 13.448], [10.494, 3.112, 18.224], [5.504, 3.566, 21.304], [6.825, 2.354, 23.089], [6.867, 2.105, 14.075], [4.368, 9.888, 22.977], [6.618, 5.998, 22.23], [2.601, 1.272, 16.19], [8.663, 5.715, 12.919], [1.773, 7.664, 14.561], [10.079, 10.247, 13.976], [10.3, 0.25, 15.572], [4.019, 1.036, 13.87]]}, "structure_after_r2SCAN": {"cell_angstrom": [10.5, 10.5, 32.0], "elements": "O Si O O O O Si O O O Si O O O Si O O Si O Si O Si O O O Si O Si Si O Si Si O O O O Si O O O O O Si O O O O O Si Si Si Si O O O O O O O O Si O O Si Si Si O O Si O Si O Hf O O O Hf Hf Hf O O O Hf Hf O O O Hf Hf O O Hf O O O O Hf O O Hf Hf Hf O O O O O O Hf O Hf O O O O O Hf O Hf Hf O Hf O Hf O O O O O O Hf O Hf O O O O O Hf Hf O O O O V O O V O O O O O O O O O O V V V O O O V O V O V O O O V O V O O O O O O O V V O O", "tags": "101011110110010110111010100010111101110000100001001010100100000101101100222222211122122112121111122112221122211121212121212121212211221212111211111111111111111111111111111111111111111111", "positions_angstrom": [[0.277, 3.914, 13.856], [9.276, 6.598, 8.942], [3.012, 0.782, 11.433], [2.996, 5.014, 5.225], [7.183, 1.488, 11.488], [7.4, 7.806, 11.931], [0.953, 6.8, 11.724], [0.486, 0.818, 12.955], [1.563, 6.036, 6.956], [8.508, 6.12, 10.272], [0.436, 2.551, 12.802], [9.256, 2.443, 7.509], [2.486, 1.594, 8.949], [10.265, 8.337, 16.76], [8.118, 1.306, 7.398], [6.614, 9.718, 10.328], [5.85, 4.696, 14.096], [5.619, 5.34, 8.496], [5.019, 1.258, 10.014], [3.505, 0.691, 9.898], [9.602, 9.211, 22.566], [3.418, 9.474, 7.479], [4.372, 3.096, 11.987], [8.483, 7.932, 8.423], [4.951, 10.574, 16.162], [4.455, 5.193, 5.928], [5.246, 6.572, 5.565], [1.819, 4.564, 6.292], [4.175, 1.319, 15.416], [4.248, 5.209, 7.585], [3.396, 1.892, 12.596], [1.203, 3.99, 10.259], [1.267, 6.593, 18.228], [0.763, 5.436, 10.895], [0.328, 7.123, 8.888], [4.944, 9.92, 18.919], [6.124, 8.551, 11.298], [2.819, 4.145, 10.203], [0.644, 3.569, 8.796], [4.739, 2.2, 7.642], [10.146, 8.079, 6.514], [4.772, 8.794, 6.903], [8.646, 6.828, 11.716], [6.522, 4.073, 7.976], [7.016, 1.912, 6.364], [3.622, 9.763, 9.081], [6.17, 6.789, 8.023], [5.017, 7.538, 10.562], [5.922, 2.996, 6.886], [5.887, 7.631, 6.65], [6.56, 0.841, 10.158], [8.675, 8.676, 6.998], [2.09, 2.598, 13.179], [8.685, 10.321, 7.046], [0.59, 2.877, 11.21], [0.257, 4.085, 6.189], [2.465, 3.141, 6.813], [2.276, 7.697, 11.241], [2.119, 8.528, 7.332], [7.323, 1.287, 8.813], [10.026, 3.853, 7.642], [3.101, 0.407, 6.746], [5.366, 3.873, 5.626], [5.443, 4.5, 17.998], [0.922, 7.451, 7.395], [7.906, 1.593, 12.934], [9.215, 2.503, 12.813], [9.201, 5.213, 8.043], [4.146, 4.421, 11.082], [5.296, 4.941, 10.049], [3.167, 1.871, 7.494], [7.318, 8.254, 6.16], [9.544, 2.598, 25.123], [8.189, 9.602, 26.583], [2.939, 6.098, 26.593], [8.189, 6.098, 26.584], [9.557, 6.097, 25.116], [6.888, 4.346, 26.222], [9.557, 9.6, 25.114], [4.09, 7.999, 17.079], [9.311, 2.722, 23.033], [4.628, 8.009, 21.149], [1.642, 7.848, 26.223], [6.894, 7.849, 26.214], [8.956, 6.069, 23.005], [8.131, 0.862, 24.633], [5.739, 2.6, 26.651], [0.259, 0.606, 19.42], [7.486, 4.381, 22.737], [2.881, 4.341, 24.642], [4.0, 5.217, 17.53], [1.634, 0.85, 26.23], [6.801, 8.764, 17.437], [1.441, 10.404, 20.961], [4.051, 5.749, 22.904], [7.035, 8.625, 20.392], [5.452, 9.787, 21.207], [0.487, 2.598, 26.652], [5.41, 4.346, 24.838], [2.821, 0.883, 22.549], [1.412, 5.959, 20.298], [4.305, 6.099, 25.12], [0.161, 4.346, 24.84], [5.749, 6.104, 26.643], [1.192, 7.638, 21.325], [0.918, 4.921, 21.974], [2.893, 7.851, 24.638], [5.409, 0.852, 24.838], [4.293, 2.6, 25.129], [1.647, 9.622, 23.3], [10.366, 3.208, 21.345], [3.9, 2.562, 23.053], [5.75, 9.597, 26.644], [8.765, 6.883, 20.373], [5.42, 7.85, 24.826], [8.785, 3.542, 18.142], [6.888, 0.851, 26.222], [8.358, 3.997, 20.984], [4.304, 9.6, 25.122], [8.009, 7.686, 22.259], [2.93, 2.601, 26.611], [4.806, 6.115, 21.095], [8.132, 4.34, 24.634], [8.332, 5.11, 19.356], [0.498, 6.102, 26.647], [9.525, 9.61, 19.147], [2.938, 9.602, 26.594], [3.095, 4.903, 20.661], [0.161, 0.853, 24.839], [2.88, 0.862, 24.644], [2.739, 4.155, 22.61], [0.693, 4.279, 17.036], [1.636, 4.346, 26.229], [8.181, 2.6, 26.602], [1.668, 10.165, 18.046], [0.172, 7.849, 24.83], [0.216, 8.716, 13.904], [8.144, 7.851, 24.629], [7.956, 1.118, 22.437], [8.214, 8.276, 18.904], [7.028, 9.759, 22.548], [0.497, 9.596, 26.646], [0.896, 2.565, 19.632], [4.014, 1.243, 20.759], [3.871, 7.476, 11.932], [6.439, 4.459, 16.751], [0.13, 1.578, 17.539], [1.422, 0.234, 16.492], [9.902, 6.168, 15.341], [9.459, 1.312, 20.894], [4.904, 2.716, 15.692], [10.409, 4.751, 19.599], [10.061, 7.632, 11.589], [3.949, 5.747, 12.095], [5.182, 3.004, 18.637], [8.319, 4.04, 15.074], [6.167, 5.436, 19.169], [1.923, 6.835, 15.926], [0.77, 9.146, 22.023], [5.217, 9.359, 17.412], [10.431, 6.771, 16.921], [8.947, 6.499, 17.872], [1.488, 2.439, 22.304], [6.593, 1.224, 20.644], [6.372, 3.6, 15.088], [3.26, 7.886, 13.738], [5.295, 2.326, 20.293], [1.956, 9.436, 15.523], [9.448, 4.896, 14.254], [1.196, 6.528, 13.306], [5.043, 8.833, 12.484], [3.328, 6.933, 19.329], [3.101, 6.702, 17.712], [8.402, 0.068, 13.404], [10.496, 3.285, 18.099], [5.441, 3.726, 21.158], [6.774, 2.542, 22.954], [6.906, 2.188, 14.053], [4.297, 10.037, 22.835], [6.592, 6.147, 22.076], [2.668, 1.394, 16.094], [8.702, 5.704, 12.871], [1.784, 7.778, 14.51], [10.069, 10.285, 13.928], [10.291, 0.334, 15.503], [4.103, 1.076, 13.813]]}, "notes_on_the_results": {"note": "This is one small cell. Its step scatters from cell to cell by 0.6 to 1.2 V, depending on the layer, so only the mean of many is a prediction. A state's shares are as the DFT code divides it among the atoms, and another division would give other shares. In 27 of the 111 cells in the mean, cutting 3 bonds or fewer would part the two films. The other 84 have a mean shift of −0.61 ± 0.08 V."}, "run_times": ["melt and quench of 2 cells with the learned potential PET-MAD, 64 runs (186 atoms): 2,496 to 8,073 s each on 4 vCPUs (AMD EPYC, Intel Xeon).", "r²SCAN relaxation, 127 runs (186 atoms): 136 to 1,476 s each on 16 vCPUs (AMD EPYC, Intel Xeon).", "HSE06 single point, 4 runs (186 atoms): 783 to 1,793 s each on 16 vCPUs (AMD EPYC, Intel Xeon)."]}